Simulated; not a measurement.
{"property": "core-level binding energies and their shifts (XPS)", "surface": "amorphous InGaZnO₄ with 6.9 OH per nm²", "species": "What this step leaves on the surface.", "step": "Later ligand exchange, on amorphous InGaZnO₄ with 6.9 OH per nm²: first SiMe₂(NMe₂)₂ binds at O–H and loses NMe₂ as HNMe₂; and in this step the grafted group loses NMe₂ as HNMe₂ to another O–H", "equation": "O–H* + O–SiMe₂(NMe₂)* → (O)₂SiMe₂* + HNMe₂", "notation": "A star marks what is bound to the surface. The atoms before a grafted atom count the surface's hydrogens that its ligands have taken, and it may be bonded to more. Me is methyl and NMe₂ is dimethylamido.", "molecules": ["SiMe₂(NMe₂)₂, bis(dimethylamino)dimethylsilane", "HNMe₂, dimethylamine"], "structure_from": "r²SCAN+rVV10 in our DFT code relaxed it, after a search with a learned potential. In that functional the step's energy is +0.20 eV, where a negative one is downhill. That doesn't show that the step occurs, and the product may have lower forms.", "series": ["Core levels after a step on several surfaces: first SiMe₂(NMe₂)₂ binds at X–H and loses NMe₂ as HNMe₂; and in this step the grafted group loses NMe₂ as HNMe₂ to another X–H, changing the surface", "Core levels after a step on amorphous InGaZnO₄ with 6.9 OH per nm²: first a precursor of Si binds at O–H and loses NMe₂ as HNMe₂; and in this step the grafted group loses NMe₂ as HNMe₂ to another O–H, changing the rest of the precursor", "Core levels after a step on amorphous InGaZnO₄ with 6.9 OH per nm²: SiMe₂(NMe₂)₂ loses one NMe₂ after another, the first as it arrives from the gas, changing the number of ligands already lost"], "slab": "The slab was cut from a glass that the learned potential PET-MAD-S 1.6 quenched from the melt, and that r²SCAN+rVV10 relaxed to zero stress. Its lower part is held, and carries three split water molecules. That potential placed the water, and annealed the slab, and r²SCAN+rVV10 then chose among several forms. Here its cell has 55 O, 12 Zn, 12 In, 12 Ga, 18 H, Si and 2 C in all, on 1.16 nm², which makes 0.86 of the added species per nm². This is one patch of 1.2 nm² of one glass, whose sites differ from each other and from other patches'. The clean face is metastable, as a rearranged form of a slab of 105 atoms lies about 0.4 eV lower in r²SCAN+rVV10.", "definition": "A binding energy is the energy that takes one electron out of that atom's core shell, with the other electrons relaxed and the nuclei held, as in the main line of an X-ray photoelectron spectrum (XPS). It counts from the clean face's vacuum level, with the substrate's own lines held where they are on the clean face, as spectra are aligned in practice. A measured spectrum counts from the sample's Fermi level, and so lies several eV lower, so it's the distances between the lines here, the substrate's included, that compare with one. A shift is this line less the other, so that a positive one is a higher binding energy. Its initial-state part is the change in the depth of the shell's Kohn–Sham level without a hole, and its final-state part is the rest, which is negative where the hole is better screened. Satellites, multiplets and vibrations are left out.", "method": "Plane-wave PAW DFT in VASP 6.6.1, in r²SCAN, HSE06 and PBEsol, all on that one structure, with a cutoff of 450 eV, real-space projectors, Gaussian smearing of 0.05 eV, the Γ point, and the Coulomb kernel cut off across the vacuum. The PAW files are O, Zn, In_d, Ga_d, H, Si_GW and C. Each energy is the difference of two self-consistent total energies, with and without the hole (ΔSCF). The hole is spherical and has no spin, and the rest of the core is frozen. The runs have no spin. The electron leaves the slab. Our own classical correction turns the thin slab, with a hole in every cell, into a thick solid with one hole. It treats the hole as a charge in a layered dielectric (after Komsa and Pasquarello, Phys. Rev. Lett. 110, 095505, 2013), whose permittivity is the slab's own answer to a field in r²SCAN. With a hole the bands' fillings are held, with few or no empty bands, so VASP's warnings of too few bands and of their order are expected. The energy is minimised until a step gains under 3 meV, or for at most 16 steps (twice, if those still gain over 30), in PBEsol from the ground state's orbitals, and then in each other functional from the last one's. That aims at the state which grows out of the ground state, though where the hole pulls an empty level down, electrons can drift into it. Charges are Bader's, from critic2, and count the hole's own. They're only a rough guide to a shift, since a hole makes its atom's basin swell, and the border between two atoms of one element moves easily. So a species' gain of Bader electrons overstates what the hole draws from the slab, most of all where its atom is bonded to the surface. A bond here is a distance within about 0.4 Å of the sum of two covalent radii. For H that is 0.3 Å, so a line's fragment may be named without an H that bridges to the surface.", "scale": "The calculation gives only differences, so each functional is made to match one measured line of each element, which no shift depends on: Si 2p3/2 at 107.1 eV in SiH4 gas (our estimate from the 107.3 eV that Ozaki et al., 2016 give for Si 2p, which we take for the doublet's centre); C 1s at 290.84 eV in CH4 gas (as given by Wang and Chong, 2025); O 1s at 539.9 eV in H2O gas (as given by Ozaki et al., 2016); Ga 2p3/2 at 1116.4 eV from the Fermi level in gallium (as given by the X-Ray Data Booklet), with HSE06 made to match r²SCAN on GaMe3 gas instead; In 3d5/2 at 443.9 eV from the Fermi level in indium (as given by the X-Ray Data Booklet), with HSE06 made to match r²SCAN on InMe3 gas instead; Zn 2p3/2 at 1021.8 eV from the Fermi level in zinc (as given by the X-Ray Data Booklet), with HSE06 made to match r²SCAN on ZnMe2 gas instead. ", "known_errors": "Our lab check was on OH, water and small molecules on oxides, half of them on TiO₂. r²SCAN missed 14 measured shifts between two lines of one element in one sample by 0.30 eV on average, or 11% of their mean size (HSE06 by 0.31 eV and PBEsol by 0.29 eV), and by 1.1 at most, and had the right sign in 14 of the 14 of 0.2 eV or more. It missed 4 distances between lines of unlike elements by 0.34 eV on average, or 0.16% (HSE06 by 0.26 eV and PBEsol by 0.53 eV), and by 0.5 at most. That met our own marks. It had no case like this one, with such a species on this sort of substrate, so these values' errors may be larger. The scale of Ga, In and Zn is set in a metallic crystal, and carries over to other materials less well. On such scales r²SCAN's binding energies of gases were off from measurements by -0.1 to +0.1 eV for Sn, -1.2 to -0.3 eV for Ti, -1.1 to -0.3 eV for Cr, +0.3 to +0.4 eV for Fe and +0.2 to +0.9 eV for Co (at most 0.3%), and no other element was tested. A distance between such a line and another element's has that error too, and shifts between like compounds should be surer. On the molecules by which we chose the PAW files, r²SCAN's shifts differed on average from those of all-electron PySCF, whose whole core relaxes, by 0.18 eV for Si (7%; 6 molecules; 0.11 eV in the final-state part alone), 0.05 eV for C (1%; 10 molecules; 0.03 eV in the final-state part alone), 0.03 eV for O (2%; 8 molecules; 0.05 eV in the final-state part alone), 0.04 eV for Ga (2%; 4 molecules; 0.29 eV in the final-state part alone), 0.04 eV for In (2%; 3 molecules; 0.08 eV in the final-state part alone) and 0.14 eV for Zn (6%; 3 molecules; 0.29 eV in the final-state part alone). In tests on a few insulators and semiconductors, a line moved by 0.03 eV on average and 0.16 at most with the holes twice as far apart, at the same coverage (21 holes, in PBEsol); by 0.03 eV on average and 0.10 at most with a thicker slab (9 holes, in PBEsol); by 0.01 eV on average and 0.08 at most with a finer k-mesh (15 holes, in PBEsol); by 0.03 eV on average and 0.13 at most with a cutoff of 600 eV and exact projectors (9 holes, in r²SCAN). Between our thin slabs of one compound, the distance of the substrate's own lines from each other varies by up to about 0.4 eV (0.7 in SrTiO₃). No shift of a surface species from a free molecule was checked against measurements, and such a one also has the error of the face's vacuum level. The lines are for this coverage, and include the field of the species in the other cells. In three PBEsol tests outside metals, a quarter of the coverage moved a line by 0.14 to 0.37 eV, or 14 to 27% of the species' change to the vacuum level. A line also depends on its structure: bonds 0.02 Å shorter moved one molecule's Hf 4f by 0.22 eV.", "doubts_on_the_structure": ["Each line's atom is described by its bonds in the structure that was used."], "substrate": {"about": "Its own lines are of a hole on one atom near the clean slab's middle, which is only 5 Å under its outermost atoms, moved by their initial-state shifts to the mean of that element's atoms there.", "binding_energy_eV": {"In 3d5/2": {"r²SCAN": 448.97, "HSE06": 449.05, "PBEsol": 448.82}, "Ga 2p3/2": {"r²SCAN": 1121.72, "HSE06": 1121.84, "PBEsol": 1121.49}, "Zn 2p3/2": {"r²SCAN": 1025.85, "HSE06": 1025.97, "PBEsol": 1025.75}, "O 1s": {"r²SCAN": 534.55, "HSE06": 534.54, "PBEsol": 534.64}}, "standard_deviation_of_those_atoms'_levels_in_r²SCAN_eV": {"In": 0.35, "Ga": 0.36, "Zn": 0.21, "O": 0.43}, "electronic_permittivity_in_the_slab's_middle_in_r²SCAN": 4.0, "change_of_the_vacuum_level_from_the_clean_face's_in_r²SCAN_eV": 0.09}, "lines": [{"line": "Si 2p3/2", "atom": "Si1", "which_is": "Si in C2H6Si, bonded to 2 C, and to 2 O of the surface", "atoms_like_it_with_itself": 1, "bond_lengths_ang": {"C": [1.86, 1.88], "surface O": [1.64, 1.64]}, "height_over_the_clean_face's_outermost_heavy_atom_ang": 0.4, "binding_energy_eV": {"r²SCAN": 105.56, "HSE06": 105.61, "PBEsol": 105.45}, "shifts": [{"from": "free SiMe2(NMe2)2's Si bonded to 2 N and 2 C", "eV": {"r²SCAN": -0.38, "HSE06": -0.36, "PBEsol": -0.45}, "initial-state_part_in_r²SCAN_eV": 0.35, "final-state_part_in_r²SCAN_eV": -0.73}], "in_r²SCAN": {"bader_charge_without_and_with_the_hole_e": [3.02, 2.6], "species'_gain_of_bader_electrons_with_the_hole": 0.43, "correction_for_the_hole's_images_already_included_eV": 2.96}}, {"line": "C 1s", "atom": "C2", "which_is": "C in C2H6Si, bonded to 3 H and Si", "atoms_like_it_with_itself": 1, "bond_lengths_ang": {"H": [1.09, 1.09, 1.09], "Si": [1.86]}, "height_over_the_clean_face's_outermost_heavy_atom_ang": 2.2, "binding_energy_eV": {"r²SCAN": 288.78, "HSE06": 288.84, "PBEsol": 288.8}, "shifts": [{"from": "free SiMe2(NMe2)2's C bonded to 3 H and Si", "eV": {"r²SCAN": -0.8, "HSE06": -0.76, "PBEsol": -0.83}, "initial-state_part_in_r²SCAN_eV": -0.13, "final-state_part_in_r²SCAN_eV": -0.67}], "in_r²SCAN": {"bader_charge_without_and_with_the_hole_e": [-0.69, -1.38], "species'_gain_of_bader_electrons_with_the_hole": 0.12, "correction_for_the_hole's_images_already_included_eV": 3.24}}, {"line": "C 1s", "atom": "C3", "which_is": "C in C2H6Si, bonded to 3 H and Si", "atoms_like_it_with_itself": 1, "bond_lengths_ang": {"H": [1.09, 1.1, 1.1], "Si": [1.88]}, "height_over_the_clean_face's_outermost_heavy_atom_ang": -0.2, "binding_energy_eV": {"r²SCAN": 288.76, "HSE06": 288.83, "PBEsol": 288.74}, "shifts": [{"from": "free SiMe2(NMe2)2's C bonded to 3 H and Si", "eV": {"r²SCAN": -0.82, "HSE06": -0.77, "PBEsol": -0.89}, "initial-state_part_in_r²SCAN_eV": 0.22, "final-state_part_in_r²SCAN_eV": -1.04}], "in_r²SCAN": {"bader_charge_without_and_with_the_hole_e": [-0.72, -1.4], "species'_gain_of_bader_electrons_with_the_hole": 0.13, "correction_for_the_hole's_images_already_included_eV": 2.88}}, {"line": "O 1s", "atom": "O4", "which_is": "surface O bonded to Ga, and to Si of the species", "atoms_like_it_with_itself": 2, "bond_lengths_ang": {"Ga": [1.81], "species Si": [1.64]}, "height_over_the_clean_face's_outermost_heavy_atom_ang": -0.4, "binding_energy_eV": {"r²SCAN": 535.4, "HSE06": 535.39, "PBEsol": 535.43}, "shifts": [{"from": "the substrate's own line", "eV": {"r²SCAN": 0.85, "HSE06": 0.86, "PBEsol": 0.79}, "initial-state_part_in_r²SCAN_eV": -0.2, "final-state_part_in_r²SCAN_eV": 1.05}], "in_r²SCAN": {"bader_charge_without_and_with_the_hole_e": [-1.48, -0.85], "correction_for_the_hole's_images_already_included_eV": 2.82}}], "agreement_of_the_functionals": {"shifts_whose_sign_they_agree_on": 4, "shifts_whose_sign_they_disagree_on": 0, "their_mean_span": "0.09 eV, or 13% of the shifts' mean size"}, "clean_face's_top_atoms'_binding_energies_in_r²SCAN_eV": ["O bonded to H, Ga and In, 2.7 Å deep: 535.99", "O bonded to H, Ga and In, 0.3 Å deep: 537.20", "O bonded to H and Ga, 0.0 Å deep: 536.09", "O bonded to H and Ga, 0.4 Å deep: 536.46", "O bonded to H and 2 Zn, 1.8 Å deep: 536.45", "O bonded to H, In and Zn, 0.5 Å deep: 535.83"], "structure": {"about": "In Å, with z along the outward normal. The atoms with lines are numbered, and the rest of the species and the slab's nearest atoms follow.", "cell_ang": [[10.829, 0.0, 0.0], [0.318, 10.751, 0.0], [0.0, 0.0, 25.0]], "atoms": ["Si1 0.00 0.00 0.00", "C2 -0.20 0.37 1.81", "C3 -1.47 -1.01 -0.61", "O4 0.16 1.42 -0.80", "H -1.40 -1.96 -0.07", "H -2.45 -0.58 -0.40", "H -1.39 -1.19 -1.69", "H -0.34 -0.54 2.39", "H -1.07 1.02 1.98", "H 0.68 0.88 2.20", "O 1.29 -0.99 -0.21", "Ga 1.06 1.74 -2.33", "H -2.32 -3.29 -1.18", "H -2.58 1.48 -1.35", "O -3.04 1.37 -2.19", "H -4.06 -0.08 -2.63", "O -2.34 -4.13 -1.65", "O 0.04 1.13 -3.75", "O -1.68 -2.74 -4.26", "O 2.45 0.52 -2.57", "Ga 2.57 -0.95 -1.43", "O 1.72 3.39 -2.79", "Zn -1.86 1.27 -3.78", "Ga -1.22 -4.11 -3.16", "O -4.59 -0.78 -3.08", "H 3.30 2.56 0.11", "O -4.97 -3.07 -0.72"]}, "run_times": ["the ground state of a slab in VASP, in PBEsol and then r²SCAN and then HSE06, with its answer to a field (112 atoms): 1,486 s on 16 vCPUs (AMD EPYC).", "a core hole of a slab in VASP, in PBEsol and then r²SCAN and then HSE06, 4 runs (112 atoms): 841 to 1,119 s each on 16 vCPUs (AMD EPYC, Intel Xeon)."]}